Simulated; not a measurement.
{"formula": "NH4Fe3(SO4)2(OH)6", "space_group": "C2", "property": "band gap", "method": {"name": "HSE06, without phonons or spin–orbit coupling", "program": "dft", "known_error": "In our tests on 44 magnetic insulators of 3d metals, HSE06 missed the measured gap, mostly an edge of absorption, by 0.7 eV on average, and was usually too wide."}, "notes": ["Whether the gap is direct is judged in the zone of the magnetic cell, which is twice as large as the crystal's primitive cell and folds its bands.", "Excitations within a partly filled d shell can absorb light far below this gap.", "The remaining notes are on the crystal's structure and ground state.", "r²SCAN+U+rVV10 can choose the wrong magnetic order, or give one to a crystal that really has none."], "caution": "The crystal's structure or ground state is in some doubt; see the notes after the results.", "structure": {"cell": {"a": 12.242, "b": 7.302, "c": 7.102, "beta": 123.07}, "sites": [["N", "2a", 0, 0, 0], ["H", "4c", 0.0133, 0.6999, 0.6909], ["H", "4c", 0.014, 0.2937, 0.6934], ["H", "4c", 0.0256, 0.9198, 0.9109], ["H", "4c", 0.0763, 0.0812, 0.1092], ["H", "4c", 0.1909, 0.4978, 0.7177], ["Fe", "2b", 0, 0.0007, 0.5], ["Fe", "4c", 0.2493, 0.2476, 0.997], ["S", "4c", 0.1925, 0.4972, 0.3121], ["O", "4c", 0.0708, 0.806, 0.7379], ["O", "4c", 0.0736, 0.1905, 0.7348], ["O", "4c", 0.1075, 0.4953, 0.3983], ["O", "4c", 0.1653, 0.6626, 0.1716], ["O", "4c", 0.1676, 0.3303, 0.1734], ["O", "4c", 0.1687, 0.9984, 0.4974], ["O", "4c", 0.233, 0.4983, 0.8806]], "relaxed_in": "r²SCAN+U+rVV10 (U = 2.5 eV on Fe)", "starting_structure": "a calculated one from the Materials Project"}, "values": {"band_gap_eV": 3.65, "gap_type": "indirect", "least_direct_gap_eV": 3.7, "sizes_of_the_largest_moments_within_atomic_spheres_μB": {"Fe": 4.07}}, "ground_state": {"method": "r²SCAN+U+rVV10", "program": "dft", "energy_above_hull_meV_per_atom": 2, "band_gap_eV": 2.58, "magnetic_order": "antiferromagnetic"}, "notes_on_the_results": {"notes": ["The remaining notes are on the crystal's structure and ground state.", "The crystal's relaxation began in space group R3m with 30 atoms in the primitive cell, and didn't keep that symmetry.", "In rougher runs, whose k-points may differ, another magnetic order lies only 0.3 meV per Fe above the one that is given, and has a gap in r²SCAN+U+rVV10 that is about 0.3 eV narrower."]}, "run_times": {"this_property": ["HSE06 single point with band energies (60 atoms, 18 k-points, bands at 7 k-points, spin-polarised): 4.3 min on 32 vCPUs (Intel Xeon)."]}}